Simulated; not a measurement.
{"series": "Pt adatoms at steps of Ir", "what_changes": "the step", "about": "These values are gathered from the members' own records, and the series may have further members that aren't given here. A pair of members is compared in the methods that have both. The methods disagree on it if two put it in opposite orders, each by more than any stated margin, and it's otherwise too close to tell if one is within that margin. Signs are counted likewise. A percentage is null where the mean size is within the margin. Agreement between methods doesn't show that they're right.", "quantities": [{"quantity": "barrier for hopping along the step's foot, in eV", "methods_and_checks": ["Plane-wave PAW in the DFT code. Sites and paths were searched on a learned potential that was corrected to each member's first method, and were converged in every semilocal one, while any hybrid's values are single points. The steps lie only four to six rows apart, and wider terraces weren't tried. That, the slab's thinness and its k-mesh can each move a small value by a large part of itself. A barrier for hopping is the highest saddle on the lowest route that was found from the adatom's lowest site to a copy of it, less that site's energy. Against 5 measured barriers along steps, r²SCAN+rVV10's median error is 35% (0.27 eV), and against 10 measured Ehrlich–Schwoebel barriers it is 0.15 eV (120% of their mean size), with 0.68 eV the worst. PBEsol's are 39% and 136%, and RPBE's 30% and 98%. Always guessing the median measured value would err by 18% and 0.05 eV (44%), so both miss our marks. It was noticed afterwards that one measured descent probably counts from a trap at the step's brink. Counted so, r²SCAN+rVV10's median error falls to 0.10 eV (85%), which still misses. Real steps have kinks, at which descent can be easier."], "members": [{"member": "a B step (with a triangular microfacet) of Ir(111)", "note": "Its own record lists a doubt.", "r²SCAN+rVV10": 0.91, "PBEsol": 0.945, "RPBE": 0.765}, {"member": "a close-packed step of Ir(100)", "r²SCAN+rVV10": 0.781, "PBEsol": 0.813, "RPBE": 0.675}, {"member": "an A step (with a square microfacet) of Ir(111)", "r²SCAN+rVV10": 0.872, "PBEsol": 0.912, "RPBE": 0.784}], "agreement": {"margin": 0.02, "all methods": {"on_each_member's_sign": {"agree": 3, "disagree": 0}, "on_each_pair's_order": {"agree": 2, "disagree": 0, "too_close_to_tell": 1}}, "PBEsol against r²SCAN+rVV10": {"on_each_member's_sign": {"agree": 3, "disagree": 0}, "on_each_pair's_order": {"agree": 3, "disagree": 0}, "mean_difference": 0.0357, "mean_absolute_difference_as_percent_of_the_mean_size": 4.2, "mean_absolute_difference_in_changes_between_members_as_percent_of_their_mean_size": 6.2}, "RPBE against r²SCAN+rVV10": {"on_each_member's_sign": {"agree": 3, "disagree": 0}, "on_each_pair's_order": {"agree": 2, "disagree": 0, "too_close_to_tell": 1}, "mean_difference": -0.113, "mean_absolute_difference_as_percent_of_the_mean_size": 13.2, "mean_absolute_difference_in_changes_between_members_as_percent_of_their_mean_size": 44.2}}}, {"quantity": "Ehrlich–Schwoebel barrier, by a hop, in eV", "methods_and_checks": ["Plane-wave PAW in the DFT code. Sites and paths were searched on a learned potential that was corrected to each member's first method, and were converged in every semilocal one, while any hybrid's values are single points. The steps lie only four to six rows apart, and wider terraces weren't tried. That, the slab's thinness and its k-mesh can each move a small value by a large part of itself. An Ehrlich–Schwoebel barrier is the descent's saddle less that of the terrace's hop. Against 5 measured barriers along steps, r²SCAN+rVV10's median error is 35% (0.27 eV), and against 10 measured Ehrlich–Schwoebel barriers it is 0.15 eV (120% of their mean size), with 0.68 eV the worst. PBEsol's are 39% and 136%, and RPBE's 30% and 98%. Always guessing the median measured value would err by 18% and 0.05 eV (44%), so both miss our marks. It was noticed afterwards that one measured descent probably counts from a trap at the step's brink. Counted so, r²SCAN+rVV10's median error falls to 0.10 eV (85%), which still misses. Real steps have kinks, at which descent can be easier."], "members": [{"member": "a B step (with a triangular microfacet) of Ir(111)", "note": "Its own record lists a doubt.", "r²SCAN+rVV10": -0.039, "PBEsol": -0.07, "RPBE": -0.105}, {"member": "a close-packed step of Ir(100)", "r²SCAN+rVV10": 0.175, "PBEsol": 0.138, "RPBE": 0.064}, {"member": "an A step (with a square microfacet) of Ir(111)", "r²SCAN+rVV10": -0.122, "PBEsol": -0.154, "RPBE": -0.233}], "agreement": {"margin": 0.02, "all methods": {"on_each_member's_sign": {"agree": 3, "disagree": 0}, "on_each_pair's_order": {"agree": 3, "disagree": 0}}, "PBEsol against r²SCAN+rVV10": {"on_each_member's_sign": {"agree": 3, "disagree": 0}, "on_each_pair's_order": {"agree": 3, "disagree": 0}, "mean_difference": -0.0333, "mean_absolute_difference_as_percent_of_the_mean_size": 29.8, "mean_absolute_difference_in_changes_between_members_as_percent_of_their_mean_size": 2.0}, "RPBE against r²SCAN+rVV10": {"on_each_member's_sign": {"agree": 3, "disagree": 0}, "on_each_pair's_order": {"agree": 3, "disagree": 0}, "mean_difference": -0.096, "mean_absolute_difference_as_percent_of_the_mean_size": 85.7, "mean_absolute_difference_in_changes_between_members_as_percent_of_their_mean_size": 15.2}}}, {"quantity": "Ehrlich–Schwoebel barrier, by exchange, in eV", "methods_and_checks": ["Plane-wave PAW in the DFT code. Sites and paths were searched on a learned potential that was corrected to each member's first method, and were converged in every semilocal one, while any hybrid's values are single points. The steps lie only four to six rows apart, and wider terraces weren't tried. That, the slab's thinness and its k-mesh can each move a small value by a large part of itself. An Ehrlich–Schwoebel barrier is the descent's saddle less that of the terrace's hop. Against 5 measured barriers along steps, r²SCAN+rVV10's median error is 35% (0.27 eV), and against 10 measured Ehrlich–Schwoebel barriers it is 0.15 eV (120% of their mean size), with 0.68 eV the worst. PBEsol's are 39% and 136%, and RPBE's 30% and 98%. Always guessing the median measured value would err by 18% and 0.05 eV (44%), so both miss our marks. It was noticed afterwards that one measured descent probably counts from a trap at the step's brink. Counted so, r²SCAN+rVV10's median error falls to 0.10 eV (85%), which still misses. Real steps have kinks, at which descent can be easier."], "members": [{"member": "a B step (with a triangular microfacet) of Ir(111)", "note": "Its own record lists a doubt.", "r²SCAN+rVV10": 0.506, "PBEsol": 0.504, "RPBE": 0.555}, {"member": "a close-packed step of Ir(100)", "r²SCAN+rVV10": 0.506, "PBEsol": 0.546, "RPBE": 0.595}, {"member": "an A step (with a square microfacet) of Ir(111)", "r²SCAN+rVV10": 0.232, "PBEsol": 0.276, "RPBE": 0.268}], "agreement": {"margin": 0.02, "all methods": {"on_each_member's_sign": {"agree": 3, "disagree": 0}, "on_each_pair's_order": {"agree": 2, "disagree": 0, "too_close_to_tell": 1}}, "PBEsol against r²SCAN+rVV10": {"on_each_member's_sign": {"agree": 3, "disagree": 0}, "on_each_pair's_order": {"agree": 2, "disagree": 0, "too_close_to_tell": 1}, "mean_difference": 0.0273, "mean_absolute_difference_as_percent_of_the_mean_size": 6.9, "mean_absolute_difference_in_changes_between_members_as_percent_of_their_mean_size": 16.8}, "RPBE against r²SCAN+rVV10": {"on_each_member's_sign": {"agree": 3, "disagree": 0}, "on_each_pair's_order": {"agree": 2, "disagree": 0, "too_close_to_tell": 1}, "mean_difference": 0.058, "mean_absolute_difference_as_percent_of_the_mean_size": 14.0, "mean_absolute_difference_in_changes_between_members_as_percent_of_their_mean_size": 19.3}}}, {"quantity": "energy at the step's foot, from the terrace, in eV", "methods_and_checks": ["Plane-wave PAW in the DFT code. Sites and paths were searched on a learned potential that was corrected to each member's first method, and were converged in every semilocal one, while any hybrid's values are single points. The steps lie only four to six rows apart, and wider terraces weren't tried. That, the slab's thinness and its k-mesh can each move a small value by a large part of itself. It is negative where the step's foot binds the adatom more strongly than the terrace does. It wasn't checked against measurements."], "members": [{"member": "a B step (with a triangular microfacet) of Ir(111)", "note": "Its own record lists a doubt.", "r²SCAN+rVV10": -0.969, "PBEsol": -1.033, "RPBE": -0.716}, {"member": "a close-packed step of Ir(100)", "r²SCAN+rVV10": -0.306, "PBEsol": -0.342, "RPBE": -0.161}, {"member": "an A step (with a square microfacet) of Ir(111)", "r²SCAN+rVV10": -1.314, "PBEsol": -1.367, "RPBE": -1.041}], "agreement": {"margin": 0.02, "all methods": {"on_each_member's_sign": {"agree": 3, "disagree": 0}, "on_each_pair's_order": {"agree": 3, "disagree": 0}}, "PBEsol against r²SCAN+rVV10": {"on_each_member's_sign": {"agree": 3, "disagree": 0}, "on_each_pair's_order": {"agree": 3, "disagree": 0}, "mean_difference": -0.051, "mean_absolute_difference_as_percent_of_the_mean_size": 5.9, "mean_absolute_difference_in_changes_between_members_as_percent_of_their_mean_size": 2.8}, "RPBE against r²SCAN+rVV10": {"on_each_member's_sign": {"agree": 3, "disagree": 0}, "on_each_pair's_order": {"agree": 3, "disagree": 0}, "mean_difference": 0.224, "mean_absolute_difference_as_percent_of_the_mean_size": 25.9, "mean_absolute_difference_in_changes_between_members_as_percent_of_their_mean_size": 12.7}}}, {"quantity": "adsorption energy at the step's foot, in eV", "methods_and_checks": ["Plane-wave PAW in the DFT code. Sites and paths were searched on a learned potential that was corrected to each member's first method, and were converged in every semilocal one, while any hybrid's values are single points. The steps lie only four to six rows apart, and wider terraces weren't tried. That, the slab's thinness and its k-mesh can each move a small value by a large part of itself. An adsorption energy is from the clean slab and the free atom, and is negative where the atom binds. Against 26 measured adsorption energies of metal atoms, nearly all on metals, r²SCAN+rVV10's median error is 26% (0.53 eV; always guessing the measured median gives 15%), and it binds too strongly in 21. That misses our mark of 10%."], "members": [{"member": "a B step (with a triangular microfacet) of Ir(111)", "note": "Its own record lists a doubt.", "r²SCAN+rVV10": -6.157, "PBEsol": -6.435, "RPBE": -4.959}, {"member": "a close-packed step of Ir(100)", "r²SCAN+rVV10": -6.484, "PBEsol": -6.739, "RPBE": -5.242}, {"member": "an A step (with a square microfacet) of Ir(111)", "r²SCAN+rVV10": -6.479, "PBEsol": -6.727, "RPBE": -5.252}], "agreement": {"margin": 0.02, "all methods": {"on_each_member's_sign": {"agree": 3, "disagree": 0}, "on_each_pair's_order": {"agree": 2, "disagree": 0, "too_close_to_tell": 1}}, "PBEsol against r²SCAN+rVV10": {"on_each_member's_sign": {"agree": 3, "disagree": 0}, "on_each_pair's_order": {"agree": 2, "disagree": 0, "too_close_to_tell": 1}, "mean_difference": -0.26, "mean_absolute_difference_as_percent_of_the_mean_size": 4.1, "mean_absolute_difference_in_changes_between_members_as_percent_of_their_mean_size": 9.2}, "RPBE against r²SCAN+rVV10": {"on_each_member's_sign": {"agree": 3, "disagree": 0}, "on_each_pair's_order": {"agree": 2, "disagree": 0, "too_close_to_tell": 1}, "mean_difference": 1.22, "mean_absolute_difference_as_percent_of_the_mean_size": 19.2, "mean_absolute_difference_in_changes_between_members_as_percent_of_their_mean_size": 13.5}}}]}